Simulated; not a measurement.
{"title": "F₂ breaking its F–F bond, on bare Si(100), with buckled dimers (p(2×2))", "sort": "an etchant's dissociation", "process": "chemical etching, by neutral molecules or atoms in a vacuum, with no ions, light or solvent", "equation": "the surface + F₂(g) → 2 F (each on 1 Si)", "notation": "A star marks an atom that is bound to the rest of the solid, a dot a dangling bond, and (g) one molecule or atom in the gas.", "surface": "bare Si(100), with buckled dimers (p(2×2)).", "molecules": ["F₂, fluorine"], "series": [{"series": "A molecule breaks one of its bonds on a bare surface (the surface: bare Si(100), with buckled dimers (p(2×2)))", "what_changes": "the etchant", "here": "F₂"}, {"series": "A molecule breaks one of its bonds on a bare surface (the etchant: F₂)", "what_changes": "the surface and its site", "here": "bare Si(100), with buckled dimers (p(2×2))"}], "method": {"slab": "The slab was cut from the bulk crystal, with 7 atomic layers and an H-capped back. The lowest 2 layers and their H are held. For this record DFT relaxed all but the 32 held atoms of the slab's 72 (Si₅₆H₁₆), in a periodic cell of 10.87 by 10.87 Å at 90° (1.18 nm²) that is 25 Å high. The cell's sides and the held atoms' places were set beforehand, with our DFT code, another plane-wave PAW code.", "dft": "Plane-wave PAW DFT in VASP 6.6.1, with a cutoff of 500 eV, a 2×2 mesh of k-points shifted from Γ by 0.5 and 0.5 of a step, Gaussian smearing of 0.01 eV and a dipole correction. Each gas is one molecule in a box, at the same cutoff. The PAW datasets are VASP's F_GW_new, H_GW and Si, whose projectors are applied in real space on slabs. Structures were converged on r²SCAN+rVV10's own forces, to 0.03 eV/Å unless a doubt says otherwise, by our optimiser, in which a learned potential only chooses the next point. Each energy is then a single point from a fresh start, with its total moment held at a whole number. Where a closed shell on a slab had orbitals that polarise easily, or a narrow gap, a start with opposed moments was tried too, and a triplet if that won, if the gap was narrow or, in r²SCAN+rVV10, if one atom had filled and empty levels close together. A molecule with a small gap was tried at other total moments. Other methods began from r²SCAN+rVV10's moments, and on a slab kept an open shell's total. The lowest state is given, and that search can miss a lower one. The values in HSE06-D3(BJ), rev-vdW-DF2 and RPBE are such single points on r²SCAN+rVV10's structures, and not those methods' own minima or saddles. RPBE has no dispersion term, so can put a state that dispersion binds, as it does a large adsorbed molecule, far too high. Short launches in RPBE start each run, seed its spins, and print the charges of r²SCAN+rVV10's orbitals, which they then hold still. Their energies and forces, of which VASP can warn, aren't used. HSE06's exact exchange is on VASP's coarser grid (PRECFOCK = Fast), which by an estimate puts about 1% of such cases off by 0.02 to 0.05 eV, or over 10% of a small value.", "search": "Paths were searched with the potential PET-MAD (PET-MAD-S 1.6, learned from r²SCAN without spin), with D3(BJ) added. From 8 choices of reacting atoms it relaxed 80 poses with the bonds half made, tried to climb from 16 of them to saddles, and drove the bonds from 10 other starts, and found 10 paths, repeats included. The choices were of these sorts: with only F drawn to Si; with F drawn to Si and F to Si. One of the lowest paths was then tried in DFT. A lower path, or another reaction altogether, may exist. Any barrier between the gas and the path's start wasn't searched for in DFT. Beside those counts, a second search from 40 new starts, with another learned potential, offered DFT no further path. The lowest product was sought from poses of the whole gas, and then by 193 relaxations in another learned potential, with the fragments set down at random sites or as in like cases' products. DFT relaxed 4 of the forms that those searches gave. The times that are listed leave out those searches' runs on the potentials.", "zero_point_terms": "They are harmonic, from the vibrations of 6 atoms at and around the reacting bonds, with all the others held. DFT's are from central differences of 0.03 Å, which soften the turning of an X–H, so that a free H₂'s or HF's reads up to about 200i cm⁻¹. "}, "known_errors": ["This sort of step hasn't been checked against measurements. Where 17 saddles from the same search were set against experiments, mostly for small molecules on silicon and metals, r²SCAN+rVV10's energy from the gas was off by 0.38 eV on average (70% of their mean size), and too low in 16. These checks, and any counts of repeated searches, are from calculations in our DFT code, another code. The quickest 26 of 28 steps that were searched afresh in both codes had the same sort of outcome, though in one a search found only a part of the path. Their r²SCAN+rVV10 barriers and other energies differed by a mean 0.018 eV (under 2%), and by at most 0.05 eV but for two reaction energies (0.13 and 0.28 eV), whose searches probably found different products. The other 2 weren't compared.", "In a random 44 steps with a whole barrier, a harder search from another seed moved that by a mean 0.04 eV (3%), and lowered no highest saddle by over 0.05 eV, but in two it found only a barrier 0.3 or 0.5 eV (5 or 48%) higher. Of eight with a partial or stray path, it lowered one by 1.05 eV (75% of those barriers' mean). Of 11 with no barrier, it gave a saddle in one. ", "Energies are electronic ones, extrapolated to no smearing, with no zero-point, thermal or entropy terms and no spin–orbit coupling. They hold for this slab and coverage, and the slab's size wasn't varied for this case."], "doubts": ["The p(2×2) buckling stands in for the real face's closely related c(4×2)."], "reacting_bonds": {"mechanism_searched": "One F–F bond parts. The halves were drawn towards open atoms of the surface, but are free to end anywhere, or to part further.", "site_and_mechanism": "with only F drawn to Si", "bonds_to_break": ["F73–F74"], "pairs_that_the_search_drew_together": ["Si49–F73"]}, "outcome": "No barrier was found along this path. DFT followed it downhill to the reacted state. It starts 0.24 eV below the reactants apart, with the gas's nearest atom 3.4 Å from one of the surface's. The lowest product found is another form of 2 F (each on 1 Si).", "values": [{"quantity": "barrier from the path's start to its end", "definition": "No saddle was found, in r²SCAN+rVV10. The other methods didn't test that.", "eV": {"r²SCAN+rVV10": 0.0}}, {"quantity": "reaction energy", "definition": "The energy of the path's end less that of the reactants apart. It's negative where the step releases energy. The product is the minimum in which this path ends, and may not be the lowest.", "eV": {"r²SCAN+rVV10": -9.66, "HSE06-D3(BJ)": -9.39, "rev-vdW-DF2": -8.9, "RPBE": -8.53}, "agreement": "The slab's 3 methods with dispersion agree on the sign, and span 0.76 eV, or 8% of r²SCAN+rVV10's value. RPBE, without dispersion, has the same sign as r²SCAN+rVV10.", "zero_point_term_to_add_eV": {"r²SCAN+rVV10": 0.08}}, {"quantity": "reaction energy to the lowest product found", "definition": "The energy of the same bond's splitting, to the lowest product of a separate search over sites and conformers, which a learned potential proposed and DFT relaxed. No path to that product was calculated. This case's series take this value. In it F73 is bonded to Si50; F74 is bonded to Si53.", "eV": {"r²SCAN+rVV10": -9.73, "HSE06-D3(BJ)": -9.51, "rev-vdW-DF2": -9.16, "RPBE": -8.78}, "agreement": "The slab's 3 methods with dispersion agree on the sign, and span 0.57 eV, or 6% of r²SCAN+rVV10's value. RPBE, without dispersion, has the same sign as r²SCAN+rVV10."}], "states": {"about": "All of these are r²SCAN+rVV10's, unless a key names another method. An atom's number is its place in the cell, and a bonded neighbour is any atom within about 1.3 times the sum of the covalent radii, which at a saddle can be a mere contact. Energies count from the surface before the step, with any arriving gas far away. An atom's moment is that within its Voronoi cell. A slab's gap and edges are those of the whole thin slab at its k-points, surface states and underside included, so they aren't the material's own. Those points omit Γ, so they can overstate even the slab's gap, and serve only to compare states. Where a molecule has no bound empty level, its LUMO is a state of its box. The dipole is the whole cell's, and is positive where its positive end is on top. Bader's charges are left out where their basins were doubtful, and on a slab with covalent bonds between like atoms, where their signs can mislead. Hirshfeld's are on another scale, and are usually several times smaller. ", "in_order": [{"state": "the surface before the step", "is": "a minimum", "bonded_neighbours_Å": {"Si49": "Si48 2.33, Si41 2.33, Si52 2.34"}, "hirshfeld_charges_e": {"Si49": 0.1}, "gap_eV": {"r²SCAN+rVV10": 0.44, "HSE06-D3(BJ)": 0.8}, "band_edges_from_the_vacuum_eV": {"r²SCAN+rVV10": {"highest_filled": -5.35, "lowest_empty": -4.91}, "HSE06-D3(BJ)": {"highest_filled": -5.51, "lowest_empty": -4.71}}, "dipole_e_Å": -0.23}, {"state": "the arriving gas", "is": "a molecule of F₂", "lengths_Å": {"F73–F74": 1.4}, "bonded_neighbours_Å": {"F73": "F74 1.40", "F74": "F73 1.40"}, "hirshfeld_charges_e": {"F73": 0.0, "F74": 0.0}, "homo_lumo_gap_eV": {"r²SCAN+rVV10": 4.66, "HSE06-D3(BJ)": 7.13}}, {"state": "the path's start", "is": "no minimum, but the point from which DFT's free relaxation began, as the potential's search placed it", "energy_eV": -0.24, "lengths_Å": {"F73–F74": 1.69, "Si49–F73": 3.44}}, {"state": "the path's end", "is": "a minimum", "energy_eV": -9.66, "lengths_Å": {"F73–F74": 3.88, "Si49–F73": 4.21}, "bonded_neighbours_Å": {"Si49": "F74 1.61, Si41 2.35, Si48 2.35, Si52 2.40", "F73": "Si50 1.61", "F74": "Si49 1.61"}, "hirshfeld_charges_e": {"Si49": 0.18, "F73": -0.2, "F74": -0.2}, "moments_muB": {"cell": 0.0, "Si52": -0.61, "Si53": 0.61}, "gap_eV": {"r²SCAN+rVV10": 0.58, "HSE06-D3(BJ)": 0.93}, "dipole_e_Å": -0.38, "other_bonds_since_the_reactants": "Si49–F74 and Si50–F73 formed"}]}, "structures": {"about": "Positions in Å of the reacting groups and the atoms that hold them, with the vacuum along +z. The minima and saddles are r²SCAN+rVV10's. The slab is periodic in its plane, so two bonded atoms may be printed a cell apart.", "the path's start": "Si41 4.17 6.75 13.78; Si48 1.37 3.92 13.81; Si49 3.42 4.70 14.63; Si50 5.93 7.63 15.07; Si52 5.02 3.12 15.31; F73 4.39 5.57 17.81; F74 3.44 4.69 18.89", "the path's end": "Si41 4.13 6.74 13.74; Si48 1.39 3.95 13.76; Si49 3.19 4.93 14.92; Si50 5.97 7.61 14.92; Si52 4.91 3.25 14.90; F73 5.60 8.04 16.43; F74 2.82 5.33 16.43"}, "run_times": ["search for the step's paths with the learned potential PET-MAD and D3(BJ) (74 atoms): 512 s on 16 vCPUs (AMD EPYC).", "starts for a second search with the learned potential PET-MAD and D3(BJ) (74 atoms): 199 s on 8 vCPUs (AMD EPYC).", "searches for saddles and their ends with a learned potential, and not DFT (74 atoms): 21 s on one shared H100.", "r²SCAN+rVV10 relaxation in VASP, with the learned potential PET-MAD choosing the steps, 6 runs (72 to 74 atoms): 319 to 2,889 s each on 32 vCPUs (AMD EPYC).", "r²SCAN+rVV10 single point in VASP, after a rough start in RPBE, 10 runs (72 to 74 atoms): 718 to 5,298 s each on 32 vCPUs (AMD EPYC, Intel Xeon).", "r²SCAN+rVV10 relaxation of a molecule in VASP, with the learned potential PET-MAD choosing the steps (2 atoms): 123 s on 8 vCPUs (AMD EPYC).", "r²SCAN+rVV10 single point of a molecule in VASP, after a rough start in RPBE (2 atoms): 95 s on 8 vCPUs (AMD EPYC).", "r²SCAN+rVV10 search for saddles and their ends in VASP, with the learned potential PET-MAD choosing the steps, 2 runs (74 atoms): 2,962 to 19,979 s each on 32 vCPUs (AMD EPYC).", "rev-vdW-DF2 single point in VASP, after a rough start in RPBE, 3 runs (72 to 74 atoms): 292 to 705 s each on 16 vCPUs (AMD EPYC).", "RPBE single point in VASP, after a rough start in RPBE, 3 runs (72 to 74 atoms): 342 to 737 s each on 16 vCPUs (AMD EPYC, Intel Xeon).", "HSE06-D3(BJ) single point in VASP, after a rough start in RPBE, 3 runs (72 to 74 atoms): 647 to 911 s each on 32 vCPUs (AMD EPYC, Intel Xeon).", "rev-vdW-DF2 single point of a molecule in VASP, after a rough start in RPBE (2 atoms): 82 s on 8 vCPUs (AMD EPYC).", "RPBE single point of a molecule in VASP, after a rough start in RPBE (2 atoms): 48 s on 8 vCPUs (AMD EPYC).", "HSE06-D3(BJ) single point of a molecule in VASP, after a rough start in RPBE (2 atoms): 30 s on 8 vCPUs (AMD EPYC).", "r²SCAN+rVV10 force constants by finite differences in VASP, 2 runs (72 to 74 atoms): 2,091 to 7,370 s each on 32 vCPUs (AMD EPYC, Intel Xeon).", "r²SCAN+rVV10 force constants by finite differences in VASP (2 atoms): 323 s on 8 vCPUs (AMD EPYC)."]}